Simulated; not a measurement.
{"formula": "ZnAlON", "space_group": "Pmc2_1", "property": "point defect", "of": {"defect": "C on O's site"}, "method": {"name": "r²SCAN supercell at one k-point, searched from several starting structures in PBEsol, corrected for its size, and set against HSE06's band edges", "program": "VASP 6.6.1, with our DFT code for the band edges and the permittivity, and pydefect 0.10.1 for the correction", "known_error": "Twenty-four acceptors' levels were 0.26 eV from measured ones on average, and mostly too deep; formation energies were 0.5 eV off for Schottky and Frenkel pairs, nearly all in halides, and a like calculation of neutral oxygen vacancies was 0.8 eV off."}, "notes": ["Charges from +2 to −2 were calculated, in a supercell of 64 atoms whose images lie 9.8 Å apart. There, at one mean-value k-point, away from Γ, VASP relaxed 17 defect structures with PBEsol, and then, with r²SCAN, the best at each charge that the defect held. A relaxation stops, often at its first step in the second functional, once it is predicted to gain under 4 meV more in the first or 8 meV in the second, and that gain is counted. One that runs out of steps may have up to 50 meV left. The size correction (after Kumagai and Oba) uses a static permittivity of 8.4 to 10.0 by axis.", "Each charge's spin was chosen at a k-point that splits degenerate levels, and in PBEsol unless another came close there, so a higher one may be the true one. Only the nearest neighbours are listed, so longer bonds may be left out. HSE06 often makes so wide a gap too narrow, by a few tenths of an eV or, in the widest, by over 2 eV, so levels may lie further from one edge or both than is given, and one just inside the true gap may be missed. The edges' error also passes into the formation energies of charged states, and of those with a shallow or localised carrier.", "The remaining notes are on the crystal's structure and ground state.", "The gap of an oxide of Zn, Cd, In or tetravalent Sn in r²SCAN is often half the real one."], "values": {"host_band_gap_eV": 3.44, "stable_charges": null, "transition_levels": [{"charges": "+1/0", "above_valence_band_eV": null, "below_conduction_band_eV": null}, {"charges": "0/-1", "above_valence_band_eV": null, "below_conduction_band_eV": null}, {"charges": "-1/-2", "above_valence_band_eV": 3.03, "below_conduction_band_eV": 0.41}], "formation_energy_with_fermi_level_at_valence_band_top_eV": {"+1": null, "0": null, "-1": 6.98, "-2": 10.01}, "formation_energy_with_fermi_level_in_mid_gap_eV": null, "growth_for_these_energies": {"chemical_potentials_from_elements_at_0_K_eV": {"C": -0.28, "O": -3.52}, "in_equilibrium_with": ["elemental Zn", "solid AlN from the Materials Project", "solid ZnAl₂O₄ from the Materials Project", "solid ZnCN₂ from the Materials Project"]}, "unpaired_electrons": {"+1": 3, "0": 2, "-1": 1, "-2": 0}}, "structure": {"cell": {"a": 3.146, "b": 5.514, "c": 5.084}, "sites": [["Zn", "2a", 0, 0.1504, 0], ["Al", "2b", 0.5, 0.3352, 0.4872], ["O", "2b", 0.5, 0.3609, 0.8456], ["N", "2a", 0, 0.1899, 0.3849]], "relaxed_in": "r²SCAN", "starting_structure": "a calculated one from the Open Quantum Materials Database"}, "ground_state": {"method": "r²SCAN", "program": "our DFT code", "energy_above_hull_meV_per_atom": 0, "magnetic_order": "none"}, "notes_on_the_results": {"notes": ["Aligned by the mean electrostatic potential, HSE06's valence-band top lies 0.74 eV below r²SCAN's, and its conduction-band bottom 0.20 eV above r²SCAN's, whose gap is 2.50 eV with the supercell's settings. Unless it is said below, a deep level stays put while those edges move, so its depth changes by that edge's shift.", "At a charge of −2, it has 2 Al at 1.86 Å and 2 Zn at 1.93 Å, where O had 2 Al at 1.83 Å and 2 Zn at 2.11 Å. At a charge of −1, with one unpaired electron and 46% of the atoms' spin on one C, it has 2 Al at 1.91 Å and 2 Zn at 2.00 Å, where O had 2 Al at 1.83 Å and 2 Zn at 2.11 Å. At a charge of 0, with two unpaired electrons and 45% of the atoms' spin on one C, it has 2 Al at 1.94 to 2.02 Å and 2 Zn at 2.05 Å, where O had 2 Al at 1.83 Å and 2 Zn at 2.11 Å. At a charge of +1, with three unpaired electrons and 44% of the atoms' spin on one C, it has 2 Al at 2.05 Å and 2 Zn at 2.06 Å, where O had 2 Al at 1.83 Å and 2 Zn at 2.11 Å.", "By these energies the crystal can't form from N₂ and O₂ at 1000 K and 1 bar (−1.03 eV for N and −1.10 eV for O), so the growth that needs the least of those gases is taken, whether or not it is the best.", "This method gives each carrier all of its band edge's move from r²SCAN to HSE06, or none of it, though a carrier may really take a part. Carriers that several atoms near the defect share are given none, which may leave the calculated state too low at a charge of +2, +1 and 0. Carriers in a wide orbital are given all of it, which raises the calculated state by 0.7 eV at a charge of +2, and may be too much. So the energy at a charge of +2, +1 or 0 turns on that, and isn't settled. That leaves the list of stable charges and the levels (+1/0) and (0/−1) unsettled.", "These numbers aren't settled, and are only for information. With the Fermi level at the valence-band top, the formation energy came out at 4.91 eV at a charge of +2, 4.25 eV at +1 and 5.23 eV at 0. Counted from the valence-band top, the runs put the level (+1/0) at 0.97 eV and the level (0/−1) at 1.75 eV. In mid-gap the formation energy came out at 5.23 eV.", "With two or more holes, this defect may have a lower structure than the search found, since the atoms around it can then bond or move in more ways than were tried. So the values that this is likeliest to change aren't given, and the others are for the structures that were found."]}, "run_times": {"this_property": ["Our DFT code, r²SCAN single point (8 atoms, 108 k-points): 6 s on 4 vCPUs (AMD EPYC).", "Our DFT code, HSE06 single point with band energies (8 atoms, 108 k-points, bands at 4 k-points): 34 s on 16 vCPUs (AMD EPYC).", "Our DFT code, r²SCAN single point with band energies (8 atoms, 250 k-points, bands at 4 k-points): 9 s on 4 vCPUs (AMD EPYC).", "Our DFT code, r²SCAN DFPT Γ-point phonons, permittivity and Born charges with their ground state (8 atoms, 168 k-points, further k-points of its own for the field's response): 18 s on 16 vCPUs (AMD EPYC).", "pydefect, finite-size charge corrections, 23 runs: 2 to 4 s each on 4 vCPUs (AMD EPYC), summing to 53 s.", "Its runs, timed or not, include those on the perfect crystal, and any on an element, but not those behind its hull of competing phases."]}}